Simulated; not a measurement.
{"formula": "NiSO4·H2O", "space_group": "C2/c", "property": "the elastic constants, and the bulk, shear and Young's moduli", "method": {"name": "small strains, starting from the crystal as relaxed in r²SCAN+rVV10", "program": "our DFT code", "run_in": "r²SCAN+rVV10", "as_run": ["Our DFT code strained the relaxed crystal, in r²SCAN+rVV10."], "by_quantity": ["bulk modulus: r²SCAN+rVV10, Hill's mean"], "in_general": "The cell is strained slightly along each independent direction, its atoms are relaxed, and the elastic constants are read from the stresses, in the ground state's own method and magnetic order. The moduli are Hill's means for a dense polycrystal at 0 K. They say how a perfect crystal gives at first, and nothing of when it yields or breaks. Our DFT code, VASP or ABINIT gives the forces and stresses, and our own scripts fit the constants to them. Outside our DFT code they also relax the atoms, and they correct VASP's stress for its cutoff."}, "notes": ["Our DFT code strained the relaxed crystal, in r²SCAN+rVV10."], "caution": "Some of these results are doubtful; see the notes after them.", "values": {"bulk_modulus_in_GPa": 74, "shear_modulus_in_GPa": 30, "Young's_modulus_in_GPa": 80}, "structure": {"cell": {"a": 6.741, "b": 7.611, "c": 7.341, "beta": 117.33}, "sites": [["Ni", "4c", 0.25, 0.25, 0], ["H", "8f", 0.087, 0.0435, 0.7027], ["S", "4e", 0, 0.4085, 0.25], ["O", "4e", 0, 0.8803, 0.25], ["O", "8f", 0.0134, 0.2988, 0.0913], ["O", "8f", 0.2024, 0.4774, 0.8426]], "relaxed_in": "r²SCAN+rVV10", "starting_structure": "a measured one from the Crystallography Open Database"}, "notes_on_the_results": {"notes": ["Elastic constants in GPa (atoms relaxed under strains of about 1%, x along a and y in the plane of a and b): C₁₁ = 179, C₁₂ = 75.5, C₁₃ = 45.2, C₂₂ = 107, C₂₃ = 38.9, C₃₃ = 106, C₄₄ = 38.1, C₅₅ = 48.4, C₆₆ = 15.6, C₁₅ = −33.1, C₂₅ = −7.5, C₃₅ = −6.9, C₄₆ = 11.5.", "A polycrystal, by Hill's mean: bulk modulus 74.1 GPa, shear modulus 30.4 GPa, Young's modulus 80.3 GPa, Poisson's ratio 0.32. The crystal is so anisotropic that the mean is only a rough guide, since Reuss's and Voigt's bounds put the shear modulus between 25.0 and 35.9 GPa."]}, "run_times": {"this_calculation": ["Our DFT code, r²SCAN+rVV10 relaxation in a fixed cell for the elastic constants, 9 runs (36 atoms, 60 k-points, spin-polarised): from 28 s to 2.5 min (both of those: 6 steps) on 16 vCPUs, summing to 11 min."]}}